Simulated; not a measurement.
{"material": "amorphous B₆₈Al₃₂ oxynitride with 38% N", "family": "silicate glasses and oxynitrides", "design": {"base": "B", "second": "Al", "second_percent": 32, "third": null, "third_percent": 0, "fourth": null, "fourth_percent": 0, "nitrogen": 38}, "nominal_atomic_percent": {"Al": 14.16, "B": 30.08, "N": 21.19, "O": 34.57}, "method": "One cell of this glass, which learned potentials quenched from the melt and DFT then relaxed. One cell's values scatter about the glass's. Springs kept the hot anions from pairing. So fast a quench leaves more disorder than a real glass has, and the composition may really crystallise or unmix. VASP then calculated the cells in r²SCAN+rVV10 at one k-point, without spin. A cell counts as relaxed if no force is over 0.15 eV/Å. A learned potential proposes how the ions follow a strain or a field, and directions in which it slides are pinned. That can leave one cell's modulus a fifth too high. The moduli are Voigt's averages, an upper bound. Neighbours are counted within 1.32 times the cation's usual distance to its three nearest anions, and their means are over the cations. The mean bond length averages each kind of bond's median. The formation energy is from the elements' crystals and molecules, whose runs had their own cutoff and k-meshes, with no correction. The electrons' responses are plain r²SCAN's. The spectrum is of independent electrons on a finer mesh, with the empty bands raised by HSE06's shift. Tauc's line is fitted where α is 30,000 to 200,000 per cm, and no gap is given where it ends well below the cells' lowest transitions. The index is at 633 nm, from ε∞ in a finite field, with that spectrum's dispersion.", "check_against_measurements": {"summary": "Against measurements on dense films and bulk glasses of oxides and oxynitrides, this method's mean error, and its root-mean-square error in a change, were: density 1% low and 5% (45 cases); Young's modulus 18% low and 21% (29 cases); index 1% high and 3% (34 cases); dielectric constant κ 3% low and 37% (76 cases); Tauc gap 13% low and 23% (31 cases, and 1 with no value). Over amorphous materials of all sorts, they were 1% high and 2% for 50 bond lengths, and 1% high and 13% for 53 coordination numbers. No formation energy or thermal conductivity was compared.", "properties": {"density": {"bar": "met", "least_change_taken_as_resolved": "12%"}, "Young's modulus": {"bar": "missed, with an error in a change of 21% (23% among films), against a bar of 11% and 64% for predicting no change", "least_change_taken_as_resolved": "26%"}, "refractive index": {"bar": "missed, with an error in a change of 4.1% among films, against a bar of 3.5% and 19% for predicting no change", "least_change_taken_as_resolved": "7%"}, "dielectric constant κ": {"bar": "missed, with an error in a change of 37% (45% among films), against a bar of 15% and 90% for predicting no change", "least_change_taken_as_resolved": "57%"}, "Tauc gap": {"bar": "missed, with an error in a change of 23%, against a bar of 9% and 39% for predicting no change", "least_change_taken_as_resolved": "26%"}, "mean bond length": {"bar": "missed, with an error in a change of 2.7% among films, against a bar of 2% and 22% for predicting no change", "least_change_taken_as_resolved": "4%"}, "mean coordination number": {"bar": "missed, with an error in a change of 13% (15% among films), against a bar of 10% and 69% for predicting no change", "least_change_taken_as_resolved": "17%"}}}, "atoms_in_the_cell": {"Al": 13, "B": 29, "N": 20, "O": 33}, "density_g_per_cm3": 2.332, "youngs_modulus_gpa": 102.438, "mean_coordination": 3.476, "mean_bond_length_angstrom": 1.59, "formation_energy_ev_per_atom": -2.036, "static_dielectric_constant": 5.872, "refractive_index": 1.697, "bulk_modulus_gpa": 85.948, "shear_modulus_gpa": 39.358, "electronic_dielectric_constant": 2.818, "hse06_gap_between_levels_at_gamma_ev": 5.115, "failures": [], "structure_from_the_learned_potential": {"cubic_cell_side_angstrom": 10.162, "positions_angstrom": {"Al": [[7.516, 8.048, 0.797], [7.379, 7.231, 5.756], [5.816, 8.462, 8.394], [8.716, 8.811, 3.577], [9.977, 2.644, 4.331], [3.139, 8.286, 7.525], [6.733, 1.62, 7.789], [0.076, 9.746, 0.687], [6.698, 1.864, 5.253], [2.71, 2.261, 1.38], [0.549, 6.937, 9.306], [1.217, 10.158, 3.098], [7.523, 2.894, 2.775]], "B": [[4.016, 6.146, 9.062], [9.531, 0.806, 8.325], [4.874, 8.714, 1.08], [3.65, 5.779, 1.421], [1.854, 7.62, 1.516], [7.789, 0.072, 9.4], [8.789, 0.227, 6.045], [0.867, 4.468, 8.668], [1.153, 0.214, 6.872], [0.045, 6.846, 4.973], [7.05, 4.354, 6.36], [2.258, 6.066, 7.586], [4.619, 0.297, 7.029], [8.47, 2.171, 0.091], [2.991, 9.969, 1.603], [3.66, 8.349, 3.207], [6.164, 8.119, 3.272], [6.014, 2.664, 0.408], [4.817, 1.277, 3.033], [2.448, 7.511, 5.207], [1.498, 5.016, 0.95], [5.396, 4.324, 2.158], [4.194, 1.583, 9.163], [4.857, 8.437, 5.379], [1.054, 2.585, 7.028], [8.217, 7.236, 8.528], [0.177, 3.23, 1.603], [0.512, 2.153, 9.486], [0.538, 4.706, 6.209]], "N": [[3.637, 0.979, 2.42], [9.811, 0.296, 7.063], [6.873, 3.138, 6.744], [8.326, 1.44, 8.925], [3.593, 8.189, 4.623], [8.506, 9.455, 0.118], [9.837, 2.465, 0.478], [6.102, 8.11, 4.757], [0.871, 3.031, 8.452], [2.435, 8.706, 2.439], [5.944, 1.691, 3.562], [0.468, 3.321, 5.961], [0.775, 5.221, 9.9], [7.341, 2.493, 0.882], [1.028, 5.254, 7.447], [2.246, 6.23, 1.544], [4.906, 8.336, 2.504], [7.404, 8.091, 2.594], [1.579, 3.688, 1.581], [4.713, 9.03, 6.742]], "O": [[9.503, 3.408, 2.672], [7.208, 5.524, 5.901], [4.325, 5.171, 2.427], [3.215, 2.038, 9.902], [4.021, 0.541, 8.27], [2.043, 7.266, 8.493], [6.638, 10.032, 8.659], [7.539, 0.669, 6.354], [0.971, 1.424, 3.931], [4.473, 7.33, 8.499], [7.218, 7.618, 7.555], [3.823, 9.442, 0.579], [8.957, 7.432, 4.834], [7.83, 6.801, 9.752], [9.031, 9.958, 4.813], [9.485, 7.408, 8.168], [0.476, 0.733, 9.247], [6.544, 4.371, 2.808], [1.761, 1.431, 6.829], [1.171, 7.594, 4.686], [1.665, 0.505, 1.295], [5.256, 1.316, 6.458], [8.2, 2.447, 4.389], [5.082, 3.361, 1.15], [3.333, 5.31, 8.236], [9.912, 9.447, 2.463], [0.869, 8.053, 0.589], [1.857, 9.263, 6.84], [0.112, 5.531, 5.193], [2.782, 6.798, 6.352], [5.544, 2.121, 9.308], [4.296, 5.895, 0.213], [5.861, 8.385, 0.204]]}}, "structure_relaxed_by_dft": {"cubic_cell_side_angstrom": 10.159, "positions_angstrom": {"Al": [[7.532, 8.018, 0.8], [7.392, 7.225, 5.764], [5.806, 8.453, 8.399], [8.729, 8.811, 3.577], [9.967, 2.649, 4.334], [3.122, 8.294, 7.527], [6.719, 1.615, 7.798], [0.079, 9.751, 0.674], [6.68, 1.88, 5.267], [2.715, 2.268, 1.391], [0.542, 6.951, 9.294], [1.229, 0.003, 3.078], [7.54, 2.904, 2.78]], "B": [[4.019, 6.141, 9.07], [9.523, 0.797, 8.322], [4.887, 8.692, 1.077], [3.66, 5.788, 1.432], [1.857, 7.631, 1.499], [7.78, 0.059, 9.39], [8.78, 0.244, 6.031], [0.832, 4.466, 8.665], [1.147, 0.218, 6.855], [0.057, 6.86, 4.973], [7.103, 4.353, 6.371], [2.249, 6.066, 7.581], [4.618, 0.294, 7.041], [8.465, 2.156, 0.103], [3.005, 9.971, 1.596], [3.665, 8.349, 3.203], [6.173, 8.08, 3.271], [6.008, 2.644, 0.431], [4.813, 1.272, 3.045], [2.449, 7.53, 5.205], [1.49, 5.023, 0.932], [5.391, 4.316, 2.179], [4.174, 1.581, 9.167], [4.857, 8.432, 5.374], [1.045, 2.59, 7.023], [8.212, 7.214, 8.521], [0.172, 3.226, 1.594], [0.523, 2.145, 9.489], [0.533, 4.711, 6.204]], "N": [[3.638, 0.978, 2.419], [9.802, 0.308, 7.048], [6.877, 3.15, 6.775], [8.316, 1.432, 8.928], [3.594, 8.198, 4.618], [8.503, 9.439, 0.107], [9.834, 2.454, 0.478], [6.103, 8.083, 4.761], [0.844, 3.027, 8.447], [2.445, 8.708, 2.427], [5.933, 1.695, 3.58], [0.446, 3.325, 5.96], [0.726, 5.23, 9.896], [7.336, 2.468, 0.904], [1.023, 5.253, 7.445], [2.258, 6.247, 1.512], [4.915, 8.318, 2.498], [7.422, 8.056, 2.6], [1.574, 3.699, 1.569], [4.706, 9.032, 6.735]], "O": [[9.492, 3.409, 2.667], [7.326, 5.51, 5.895], [4.319, 5.163, 2.442], [3.199, 2.063, 9.899], [4.004, 0.528, 8.285], [2.033, 7.281, 8.491], [6.624, 10.019, 8.647], [7.529, 0.682, 6.354], [0.97, 1.446, 3.892], [4.457, 7.34, 8.509], [7.19, 7.586, 7.562], [3.845, 9.437, 0.571], [8.971, 7.467, 4.872], [7.853, 6.767, 9.754], [9.012, 9.989, 4.788], [9.475, 7.407, 8.143], [0.475, 0.711, 9.239], [6.554, 4.373, 2.806], [1.757, 1.435, 6.815], [1.175, 7.613, 4.671], [1.672, 0.513, 1.284], [5.253, 1.333, 6.491], [8.188, 2.468, 4.406], [5.069, 3.337, 1.179], [3.325, 5.312, 8.248], [9.915, 9.447, 2.451], [0.861, 8.065, 0.574], [1.848, 9.256, 6.816], [0.133, 5.543, 5.178], [2.783, 6.805, 6.347], [5.537, 2.107, 9.319], [4.315, 5.885, 0.223], [5.879, 8.357, 0.199]]}}, "run_times": ["melt and quench on the learned potential PET-MAD-S 1.6 (with VASP's single points, to correct its pressure), 6 runs (95 to 104 atoms): 4,840 to 8,359 s each on 4 vCPUs (AMD EPYC).", "r²SCAN+rVV10 relaxation in VASP, 6 runs (95 to 104 atoms): 154 to 481 s each on 16 vCPUs (AMD EPYC, Intel Xeon).", "r²SCAN response to a field in VASP, 4 runs (95 to 104 atoms): 687 to 1,040 s each on 16 vCPUs (AMD EPYC).", "r²SCAN response to a field in VASP (again, by damped steps, as the Born charges had missed their sum rule) (104 atoms): 675 s on 16 vCPUs (Intel Xeon).", "r²SCAN+rVV10 force constants in VASP, 4 runs (95 to 104 atoms): 441 to 567 s each on 16 vCPUs (AMD EPYC).", "r²SCAN+rVV10 elastic constants in VASP, 5 runs (95 to 104 atoms): 520 to 950 s each on 16 vCPUs (AMD EPYC, Intel Xeon).", "HSE06 levels in VASP, 4 runs (95 to 104 atoms): 85 to 105 s each on 16 vCPUs (AMD EPYC, Intel Xeon).", "r²SCAN optical spectrum in VASP, 4 runs (95 to 104 atoms): 218 to 407 s each on 16 vCPUs (AMD EPYC, Intel Xeon).", "r²SCAN+rVV10 elastic constants in VASP, with no result: 988 s on 16 vCPUs (AMD EPYC)."]}